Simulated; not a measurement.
{"formula": "C30H26Cu3N4O10", "space_group": "P-1", "property": "surface energy and band edges", "of": {"face": "(0 1 -1)", "termination": "H (out of CH), with H (out of CH2) at 0.17 Å, half a plane of H at 0.49 Å, C at 0.61 Å, C (out of CH) at 0.71 Å and 2 H at 1.17 Å beneath it as cut"}, "method": {"name": "r²SCAN+rVV10 on a slab, with HSE06 for the band edges that are marked so", "program": "dft", "known_error": "Magnets with a gap are untested, and on ten faces of other crystals ionisation energies were on average 0.8 eV too low in r²SCAN and 0.4 eV off in HSE06, and up to 1.7 and 1.1 too low."}, "notes": ["The slab was started in the crystal's magnetic order, and no other was tried at the face.", "Layers, chains or molecules can stay where they began, with forces under the limit, so the outer atoms' moves are unsure.", "The moments are sizes, for each element's outermost atoms, however deep those lie. Each is within a sphere whose radius is about 0.4 of its atom's shortest bond, so a change in that bond at the face changes the value by that alone.", "The cut isn't flat, but goes round some atoms.", "The cut breaks no bond between nearest neighbours.", "The slab's atoms weren't shaken in DFT, so any distortion that orders the orbitals at the face may have been missed. In our tests with a U on six faces whose ions have a choice of orbitals, shaking lowered two surface energies, by 12 and 23%.", "The slab is bare and stoichiometric. A learned potential (PET-OMat) chose its cut, and r²SCAN+rVV10 relaxed it from the crystal's own positions, with its middle held. A reconstruction may have been missed.", "The remaining notes are on the crystal's structure and ground state.", "r²SCAN binds monovalent Cu in oxides too weakly against divalent Cu and the metal, by about 0.1 eV for each Cu atom in our test against measurement. So it makes Cu₂O unstable against CuO and Cu, though the real one is stable.", "Without a U, the gap in r²SCAN+rVV10 of a compound with moments on an open d shell can be several times too narrow.", "r²SCAN+rVV10 can choose the wrong magnetic order, or give one to a crystal that really has none."], "caution": "The crystal's structure or ground state is in some doubt; see the notes after the results.", "structure": {"cell": {"a": 7.756, "b": 10.124, "c": 10.158, "alpha": 112.21, "beta": 94.37, "gamma": 106.36}, "sites": [["N", "2i", 0.155, 0.1543, 0.1969], ["N", "2i", 0.3031, 0.1283, 0.2542], ["H", "2i", 0.1066, 0.5517, 0.4133], ["H", "2i", 0.0596, 0.8355, 0.3142], ["H", "2i", 0.0715, 0.3195, 0.9176], ["H", "2i", 0.1425, 0.9982, 0.698], ["H", "2i", 0.1658, 0.3739, 0.6088], ["H", "2i", 0.2494, 0.3725, 0.3553], ["H", "2i", 0.2971, 0.3673, 0.8845], ["H", "2i", 0.2646, 0.2298, 0.4613], ["H", "2i", 0.3157, 0.1593, 0.9313], ["H", "2i", 0.2619, 0.3793, 0.0591], ["H", "2i", 0.2797, 0.7235, 0.1817], ["H", "2i", 0.4504, 0.5568, 0.7937], ["H", "2i", 0.4451, 0.2771, 0.6791], ["Cu", "1a", 0, 0, 0], ["Cu", "2i", 0.4024, 0.9902, 0.1224], ["C", "2i", 0.0127, 0.6688, 0.7658], ["C", "2i", 0.0142, 0.5251, 0.6703], ["C", "2i", 0.1394, 0.2872, 0.2641], ["C", "2i", 0.1667, 0.7648, 0.8781], ["C", "2i", 0.1683, 0.4853, 0.6817], ["C", "2i", 0.1777, 0.8293, 0.3727], ["C", "2i", 0.2081, 0.3142, 0.942], ["C", "2i", 0.2047, 0.8855, 0.5218], ["C", "2i", 0.3031, 0.7683, 0.2993], ["C", "2i", 0.3272, 0.7255, 0.8865], ["C", "2i", 0.3267, 0.5862, 0.7871], ["C", "2i", 0.3538, 0.181, 0.3954], ["C", "2i", 0.3611, 0.8857, 0.605], ["C", "2i", 0.455, 0.7662, 0.3762], ["C", "2i", 0.4874, 0.824, 0.5302], ["O", "2i", 0.0861, 0.9446, 0.5942], ["O", "2i", 0.1742, 0.8962, 0.9812], ["O", "2i", 0.1935, 0.1596, 0.8974], ["O", "2i", 0.3774, 0.9461, 0.7447], ["O", "2i", 0.4723, 0.8293, 0.989]], "relaxed_in": "r²SCAN+rVV10", "starting_structure": "a measured one from the Crystallography Open Database", "slab": {"atoms": 219, "thickness_A": 25.0, "surface_cell": {"a": 7.76, "b": 11.31, "gamma": 71.3}}}, "values": {"surface_energy_J_per_m2": 0.1, "ionisation_energy_eV": 4.78, "electron_affinity_eV": 4.0, "ionisation_energy_hse06_eV": 5.25, "electron_affinity_hse06_eV": 3.18, "gap_at_face_eV": 0.79, "tensile_surface_stress_averaged_over_directions_N_per_m": 0.1, "outer_atoms_move_out_from_slab_middle_A": {"H": 0.11}, "moment_within_spheres_of_topmost_atoms_μB": {"Cu": 0.64}, "their_moment_within_spheres_in_the_crystal_μB": {"Cu": 0.64}}, "ground_state": {"method": "r²SCAN+rVV10", "program": "dft", "energy_above_hull_meV_per_atom": 274, "magnetic_order": "ferrimagnetic", "kind_of_order_is_decided_in_this_method": false}, "notes_on_the_results": {"notes": ["The remaining notes are on the crystal's structure and ground state.", "Its volume ends 6% smaller than in the measured structure from which it began. The calculation leaves out thermal and zero-point expansion.", "The magnetic order is undecided, since the lowest states are too close to rank with confidence."]}, "run_times": {"this_property": ["The learned potential PET-OMat, first guess at the structure, which DFT may not use (73 atoms): 63 s on 4 vCPUs (AMD EPYC).", "The learned potential PET-OMat, screening and relaxations of candidate slabs, 6 runs: from 10 s (at most 96 atoms) to 26 min (at most 200 atoms, 11 faces) on 16 vCPUs (Intel Xeon), summing to 45 min.", "r²SCAN+rVV10 relaxation in a fixed cell, 6 runs (spin-polarised, cell with vacuum): from 2.1 min (146 atoms, 9 k-points, 8 steps) to 5.7 min (219 atoms, 4 k-points, 10 steps) on 16 vCPUs (AMD EPYC), summing to 25 min.", "r²SCAN+rVV10 single point, 12 runs (spin-polarised): from 52 s (146 atoms, 6 k-points, cell with vacuum) to 3.4 min (219 atoms, 12 k-points, cell with vacuum) on 16 vCPUs, summing to 20 min.", "r²SCAN+rVV10 single point with band energies, 5 runs (spin-polarised): from 15 s (73 atoms, 12 k-points, bands at 1 k-point) to 5.5 min (219 atoms, 9 k-points, bands at 14 k-points, cell with vacuum) on 16 vCPUs (AMD EPYC), summing to 17 min.", "HSE06 single point with band energies (73 atoms, 12 k-points, bands at 4 k-points, spin-polarised): 78 s on 32 vCPUs (AMD EPYC).", "HSE06 single point, 3 runs (146 atoms, spin-polarised, cell with vacuum): from 11 min (4 k-points) to 14 min (6 k-points) on 16 vCPUs (AMD EPYC), summing to 38 min.", "Together these used 39 vCPU-hours.", "These runs were for 3 cuts of its faces together."]}}